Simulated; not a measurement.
{"formula": "In3AsSe2S", "space_group": "Pmn2_1", "property": "spin–orbit splittings at the band edges", "method": {"name": "r²SCAN with spin–orbit coupling", "program": "dft", "known_error": "In our tests on 11 semiconductors with no atom heavier than tellurium, r²SCAN's split-off energies were typically 5% under the measured ones (in Carrier and Wei, arXiv:cond-mat/0403409), while its gaps are usually too narrow, and its spin splittings have had only one test against measurement (Sakano et al., arXiv:1205.3005)."}, "notes": ["The bands, and so the gap, were made self-consistent with spin–orbit coupling, with no atom moved.", "Coordinates of k are in the reciprocal axes of the conventional cell."], "caution": "Some of these results are doubtful; see the notes after them.", "values": {"r²SCAN_gap_without_the_coupling_eV": 0.53, "r²SCAN_gap_with_the_coupling_eV": 0.54, "valence_top_at": "Γ", "conduction_bottom_at": "Γ", "valence_spin_splitting_meV": 0, "valence_spin_splitting_coefficient_α_eV_Å": "under 0.05", "conduction_spin_splitting_meV": 0, "conduction_spin_splitting_coefficient_α_eV_Å": 0.19}, "structure": {"cell": {"a": 4.116, "b": 16.499, "c": 5.856}, "sites": [["In", "2a", 0, 0.0679, 0], ["In", "2a", 0, 0.5658, 0.0231], ["In", "2a", 0, 0.8007, 0.0222], ["As", "2a", 0, 0.9323, 0.7688], ["Se", "2a", 0, 0.4264, 0.8072], ["Se", "2a", 0, 0.6832, 0.7476], ["S", "2a", 0, 0.1975, 0.7792]], "relaxed_in": "r²SCAN+rVV10", "starting_structure": "a calculated one, made by putting other elements into a structure from the Materials Project or the Crystallography Open Database and relaxing it with the learned potential PET-OMat"}, "ground_state": {"method": "r²SCAN+rVV10", "program": "dft", "energy_above_hull_meV_per_atom": 36, "magnetic_order": "none"}, "notes_on_the_results": {"notes": ["r²SCAN's gap with the coupling, 0.54 eV, is well under HSE06's with spin–orbit coupling, 1.01, which can make the spin splittings many times too large.", "Without the coupling, neither edge is a threefold level that lies clear of the other bands, so no split-off energy is given.", "Spins at the valence edge: the band's two branches lie within 1 meV of each other. Near the zone-boundary point k = (0, 0.5, 0) they have no splitting that is linear in k, or one with a coefficient under 0.05 eV Å. The fit gives about 0.041, which is too small to be resolved here.", "Spins at the conduction edge: the band's two branches lie within 1 meV of each other. Near Γ they part by 2αk, with a linear coefficient α of 0.19 eV Å along [1 0 0], 0.07 along [0 1 0], and next to nothing at right angles to both. The spins mix Rashba's pattern with Dresselhaus's. Their component along any one axis makes up at most 88% of their squared length, with each direction of k weighted by its splitting squared. Rashba's pattern makes up 82% of the spins' squared length, with the same weights.", "The remaining notes are on the crystal's structure and ground state.", "In r²SCAN+rVV10, a gap as narrow as this crystal's is often half the real one, or less."]}, "run_times": {"this_property": ["r²SCAN single point, 2 runs (14 atoms): 17 s (24 k-points) and 71 s (112 k-points) on 4 vCPUs (AMD EPYC).", "r²SCAN single point with band energies (14 atoms, 72 k-points, bands at 82 k-points): 25 s on 16 vCPUs (AMD EPYC).", "r²SCAN single point with band energies (14 atoms, 72 k-points, bands at 8 k-points): 37 s on 4 vCPUs (AMD EPYC).", "r²SCAN+SOC single point with band energies (14 atoms, 40 k-points, with a search for the band edges over many further k-points): 4.0 min on 16 vCPUs (AMD EPYC).", "Together these used 80 vCPU-minutes."]}}